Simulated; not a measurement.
{"formula": "Ni4B3", "space_group": "Pnma", "property": "relaxed structure and ground state", "method": {"name": "LAK", "program": "VASP 6.6.1", "in_general": "The crystal is relaxed with density functional theory in VASP, a plane-wave PAW code, using LAK, a meta-GGA functional, with spin. DFT starts from a learned potential's guess (PET-MAD or PET-OMat) where that lies near the starting structure, and from the starting structure too where the guess goes far. A few collinear magnetic orders are tried wherever a moment survives, and the relaxation keeps the starting symmetry unless such an order lowers it. All this is at 0 K, for perfectly ordered crystals, without zero-point energy, spin–orbit coupling, a Hubbard U or long-range dispersion forces. VASP gives the energies, forces and stresses, and our own optimiser moves the atoms and the cell, with the stress corrected for the finite cutoff."}, "values": {"volume_Å3_per_atom": 8.51, "density_g_per_cm3": 7.45, "formation_energy_eV_per_atom": -0.193, "band_gap_eV": 0.0, "magnetic_order": "none"}, "structure": {"cell": {"a": 12.014, "b": 2.993, "c": 6.625}, "sites": [["Ni", "4c", 0.0498, 0.25, 0.2504], ["Ni", "4c", 0.1235, 0.25, 0.6706], ["Ni", "4c", 0.3007, 0.25, 0.8821], ["Ni", "4c", 0.3504, 0.25, 0.4936], ["B", "4c", 0.0243, 0.25, 0.9395], ["B", "4c", 0.2425, 0.25, 0.1852], ["B", "4c", 0.462, 0.25, 0.9787]], "relaxed_in": "LAK", "starting_structure": "a measured one from the Crystallography Open Database", "before_relaxation": {"space_group": "Pnma", "cell": {"a": 11.954, "b": 2.982, "c": 6.568}, "sites": [["Ni", "4c", 0.0503, 0.25, 0.249], ["Ni", "4c", 0.1244, 0.25, 0.6675], ["Ni", "4c", 0.2998, 0.25, 0.8788], ["Ni", "4c", 0.3516, 0.25, 0.4912], ["B", "4c", 0.0315, 0.25, 0.9328], ["B", "4c", 0.2435, 0.25, 0.1792], ["B", "4c", 0.4644, 0.25, 0.9815]]}}, "measured": ["Measured at an unlisted temperature: a = 11.954 Å, b = 2.982 Å and c = 6.568 Å (Acta Chemica Scandinavica, 1967; COD 1510943). The relaxed volume is 1.8% larger. In the measured cell, the relaxed fractional coordinates put every atom within 0.10 Å of its measured place. One B atom's 2 nearest B in the measured crystal lie at a mean of 1.89 Å, and in the relaxed one the same atoms lie at a mean of 1.80 Å. Either the calculation or the measurement may be at fault, since published coordinates are often much less sure than the cell."], "notes_on_the_results": {"notes": ["Relaxed Ni₄B₃: space group Pnma, 28 atoms in the primitive cell, 8.51 Å³ per atom, 7.45 g/cm³", "Neighbours: Ni1 has 7 B at 2.08 to 2.35 Å and 6 Ni (2 at 2.50, 2 at 2.56 and 2 at 2.62 Å). Ni2 has 6 B at 2.14 to 2.22 Å and 7 Ni at 2.55 to 2.63 Å. Ni3 has 4 B (1 at 2.04, 2 at 2.05 and 1 at 2.13 Å) and 8 Ni at 2.47 to 2.64 Å. Ni4 has 6 B at 2.14 to 2.42 Å and 7 Ni at 2.47 to 2.64 Å. B1 and B3 have 2 B at 1.78 to 1.80 Å (113 to 115° apart) and 7 Ni at 2.04 to 2.22 Å. B2 has 9 Ni at 2.05 to 2.42 Å.", "Formation energy: −0.193 eV per atom, from ferromagnetic fcc Ni (space group Fm-3m) and α-rhombohedral B (space group R-3m).", "Magnetism: no moments. No lower state came from starting with parallel spins.", "Band gap (LAK): none, so it is a metal. The density of states at the Fermi level, averaged over about 0.1 eV, is 0.40 per eV per atom."]}, "run_times": {"this_calculation": ["The learned potential PET-OMat, first guess at the structure, which DFT may not use (28 atoms): 8 s on 4 vCPUs (Intel Xeon).", "VASP, LAK single point, 2 runs (28 atoms, light settings): 15 min (96 k-points) and 18 min (24 k-points, spin-polarised) on 4 vCPUs.", "VASP, LAK single point, 2 runs (28 atoms): 15 min (96 k-points, spin-polarised, light settings) and 17 min (198 k-points) on 16 vCPUs (AMD EPYC).", "The learned potential PET-OMat, finite-difference Hessian to precondition DFT's relaxation, 2 runs (28 atoms): 10 to 13 s each on 4 vCPUs (Intel Xeon).", "VASP, LAK relaxation, 2 runs (28 atoms): 47 min (198 k-points, 5 steps) and 66 min (96 k-points, 10 steps) on 16 vCPUs (AMD EPYC).", "VASP, LAK single point with band energies (28 atoms, 198 k-points, bands at 128 k-points): 45 min on 16 vCPUs (AMD EPYC).", "Together these used 53 vCPU-hours."]}}